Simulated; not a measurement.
{"formula": "In2Te3", "space_group": "Imm2", "property": "relaxed structure and ground state", "method": {"name": "BLYP", "program": "dft", "in_general": "The crystal is relaxed with density functional theory in a plane-wave PAW code, using BLYP, a GGA functional, with spin. DFT starts from a learned potential's guess (PET-MAD or PET-OMat) where that lies near the starting structure, and from the starting structure too where the guess goes far. A few collinear magnetic orders are tried wherever a moment survives, and the relaxation keeps the starting symmetry unless such an order lowers it. All this is at 0 K, for perfectly ordered crystals, without zero-point energy, spin–orbit coupling, a Hubbard U or long-range dispersion forces.", "caveats": ["The real crystal is zinc blende with a third of its In sites empty, at random or in a large superstructure. This is a small ordered model of it, in Imm2."]}, "structure": {"cell": {"a": 4.601, "b": 13.903, "c": 6.707}, "sites": [["In", "4d", 0, 0.1611, 0], ["Te", "2a", 0, 0, 0.2529], ["Te", "4d", 0, 0.3416, 0.2243]], "relaxed_in": "BLYP", "starting_structure": "a calculated one from the Materials Project", "before_relaxation": {"space_group": "Imm2", "cell": {"a": 4.474, "b": 13.414, "c": 6.449}, "sites": [["In", "4d", 0, 0.1613, 0], ["Te", "2a", 0, 0, 0.2669], ["Te", "4d", 0, 0.3476, 0.2166]]}}, "values": {"volume_Å3_per_atom": 42.9, "density_g_per_cm3": 4.74, "formation_energy_eV_per_atom": -0.388, "band_gap_eV": 0.0, "magnetic_order": "none"}, "notes_on_the_results": {"notes": ["Relaxed In₂Te₃: space group Imm2, 5 atoms in the primitive cell, 42.90 Å³ per atom, 4.74 g/cm³", "Neighbours: In has 4 Te (1 at 2.81, 1 at 2.93 and 2 at 2.95 Å) [InTe₄ tetrahedron, angles 102 to 112°]. Te1 has 2 In at 2.81 Å (106° apart). Te2 has 3 In (1 at 2.93 and 2 at 2.95 Å).", "Formation energy: −0.388 eV per atom, from tetragonal In (space group I4/mmm) and trigonal Te (space group P3_121).", "Magnetism: no moments survive from a start with parallel spins.", "Band gap (BLYP): none, or under 0.05 eV, as the valence and conduction bands touch or nearly do. They are at most 0.01 eV apart, and the search goes no further. The density of states at the Fermi level, averaged over about 0.1 eV, is under 0.02 per eV per atom."]}, "run_times": {"this_calculation": ["The learned potential PET-MAD, first guess at the structure, which DFT may not use (5 atoms): 16 s on 4 vCPUs (AMD EPYC).", "BLYP single point, 3 runs (5 atoms): from 4 s (144 k-points, light settings) to 28 s (144 k-points, spin-polarised, light settings) on 4 vCPUs, summing to 42 s.", "BLYP relaxation, 2 runs (5 atoms): 68 s (120 k-points, 11 steps) and 92 s (200 k-points, 3 steps) on 4 vCPUs (Intel Xeon).", "BLYP relaxation (5 atoms, 432 k-points, 3 steps): 29 s on 16 vCPUs (Intel Xeon).", "BLYP single point with band energies, 2 runs (5 atoms, 192 k-points): 8 s (bands at 16 k-points) and 25 s (bands at 175 k-points) on 4 vCPUs (AMD EPYC).", "BLYP single point with band energies (5 atoms, 192 k-points, bands at 588 k-points): 30 s on 16 vCPUs (Intel Xeon).", "Together these used 32 vCPU-minutes."]}}